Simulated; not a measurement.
{"formula": "La2Ni3RhP4", "space_group": "P-4m2", "property": "relaxed structure and formation energy", "method": {"name": "r²SCAN", "program": "dft", "known_error": "On magnetic metals in our tests, it missed measured formation enthalpies by 0.08 eV per atom and volumes by 2% on average. Its competing phases and elements may have used any of our builds. Put on one zero, their energies agreed within 0.13 meV per atom in nine of ten, but about one magnetic run in fifty ended in another state."}, "notes": ["A learned potential took the relaxation's first steps, and DFT finished it. No distortion of lower symmetry was looked for, except any that an order of spins or orbitals brings, so the crystal may be unstable against one.", "The hull is built from a list of measured and predicted phases of these elements, in the same method. Most of those were relaxed by a learned potential and then loosely by DFT, which in a few left the potential's cell as it was.", "In our tests the cohesive energies of 22 transition metals missed by 0.4 eV per atom on average, and a compound carries its elements' errors in proportion.", "The states at the Fermi level are averaged over about 0.1 eV.", "A label such as Ni1 counts that element's sites, in the structure's order.", "Our list of phases has no other structure of this formula, so none was compared.", "r²SCAN can give a metal moments that are too large, or that the real one lacks, and can choose the wrong order."], "caution": "Some of these results are doubtful; see the notes after them.", "values": {"formation_energy_eV_per_atom": -1.088, "energy_above_hull_meV_per_atom": 35, "cohesive_energy_eV_per_atom": 5.17, "band_gap_eV": 0.0, "states_at_fermi_level_per_eV_per_atom": 0.33, "unenhanced_sommerfeld_coefficient_mJ_per_K2_per_mol_of_atoms": 0.77, "density_g_per_cm3": 7.13, "volume_Å3_per_atom": 15.85, "magnetic_order": "ferromagnetic", "kind_of_order_is_decided_in_this_method": false, "net_moment_μB_per_formula_unit": 1.24, "dimensions_of_bonding": 3, "is_polar": false, "nearest_neighbours_Å": {"Ni–P": 2.29, "Rh–P": 2.42, "La–P": 3.06}, "neighbours": {"La": "8 P (4 at 3.06 and 4 at 3.12 Å), 7 Ni (4 at 3.17, 2 at 3.18 and 1 at 3.29 Å) and 2 Rh at 3.18 Å [1 more P at 3.71 Å]", "Ni1": "4 P at 2.42 Å, 4 Rh at 2.90 Å and 4 La at 3.18 Å [NiP₄ tetrahedron, angles 106 to 116°]", "Ni2": "5 P (4 at 2.29 and 1 at 2.39 Å) and 5 La (4 at 3.17 and 1 at 3.29 Å) [distorted NiP₅ square pyramid]", "Rh": "4 P at 2.42 Å, 4 Ni at 2.90 Å and 4 La at 3.18 Å [RhP₄ tetrahedron, angles 106 to 116°]", "P1 and P2": "4 Ni at 2.29 Å and 4 La at 3.06 Å", "P3": "3 Ni (1 at 2.39 and 2 at 2.42 Å), 2 Rh at 2.42 Å and 4 La at 3.12 Å"}, "shortest_distances_of_other_pairs_Å": {"Ni–Ni": 3.54}, "lowest_mixture_of_other_formulas": [{"formula": "LaNi5P3", "space_group": "Cmcm", "share_of_atoms": 0.54, "formation_energy_eV_per_atom": -0.864, "structure_is_from": "the Materials Project"}, {"formula": "LaP", "space_group": "Fm-3m", "share_of_atoms": 0.28, "formation_energy_eV_per_atom": -1.823, "structure_is_from": "the Materials Project"}, {"formula": "Rh2P", "space_group": "Fm-3m", "share_of_atoms": 0.12, "formation_energy_eV_per_atom": -0.844, "structure_is_from": "the Materials Project"}, {"formula": "RhP2", "space_group": "P2_1/c", "share_of_atoms": 0.06, "formation_energy_eV_per_atom": -0.741, "structure_is_from": "the Materials Project"}], "energy_above_that_mixture_meV_per_atom": 35}, "structure": {"cell": {"a": 4.106, "c": 9.397}, "sites": [["La", "2g", 0, 0.5, 0.2579], ["Ni", "1a", 0, 0, 0], ["Ni", "2g", 0, 0.5, 0.608], ["Rh", "1b", 0.5, 0.5, 0], ["P", "1c", 0.5, 0.5, 0.5], ["P", "1d", 0, 0, 0.5], ["P", "2g", 0, 0.5, 0.8628]], "relaxed_in": "r²SCAN", "before_relaxation": {"source": "a calculated one from the Alexandria database", "space_group": "P-4m2", "cell": {"a": 4.124, "c": 9.39}, "sites": [["La", "2g", 0, 0.5, 0.2578], ["Ni", "1a", 0, 0, 0], ["Ni", "2g", 0, 0.5, 0.6106], ["Rh", "1b", 0.5, 0.5, 0], ["P", "1c", 0.5, 0.5, 0.5], ["P", "1d", 0, 0, 0.5], ["P", "2g", 0, 0.5, 0.8651]]}}, "notes_on_the_results": {"notes": ["Through its 8 P, La shares faces with 4 La and 5 Ni, edges with 4 La, 2 Ni and 2 Rh, and corners with 4 La, 8 Ni and 4 Rh. Through its 4 P, Ni1 shares edges with 4 La and 4 Rh, and corners with 8 La and 8 Ni (Ni–P–Ni 116 to 122°). Through its 5 P, Ni2 shares faces with 5 La, edges with 4 Ni, and corners with 4 La, 6 Ni (Ni–P–Ni 122 to 127°) and 2 Rh. Through its 4 P, Rh shares edges with 4 La and 4 Ni, and corners with 8 La, 4 Ni and 4 Rh (Rh–P–Rh 116°).", "The formation energy is relative to double hcp La, ferromagnetic fcc Ni, fcc Rh and black P (measured enthalpies usually start from red P or else from white P, which lies higher).", "The magnetic order is undecided, since the lowest states are too close to rank with confidence."]}, "run_times": {"relaxation_and_ground_state": ["The learned potential PET-OMat, first guess at the structure, which DFT may not use (10 atoms): 12 s on 4 vCPUs (AMD EPYC).", "r²SCAN single point, 11 runs: from 11 s (10 atoms, 196 k-points, light settings) to 43 s (20 atoms, 98 k-points, spin-polarised, light settings) on 4 vCPUs (AMD EPYC), summing to 4.5 min.", "r²SCAN single point, 6 runs (spin-polarised): from 19 s (10 atoms, 576 k-points) to 2.5 min (40 atoms, 144 k-points) on 16 vCPUs (AMD EPYC), summing to 5.9 min.", "r²SCAN relaxation, 4 runs (5 steps): from 10 s (10 atoms, 256 k-points) to 2.5 min (40 atoms, 60 k-points, spin-polarised) on 16 vCPUs (AMD EPYC), summing to 4.5 min.", "r²SCAN single point, 4 runs (20 atoms, spin-polarised, light settings): from 34 s to 76 s (both of those: 108 k-points) on 16 vCPUs (AMD EPYC), summing to 3.8 min.", "r²SCAN single point with band energies (10 atoms, 576 k-points, bands at 148 k-points, spin-polarised): 26 s on 16 vCPUs (AMD EPYC).", "Together these used 4.2 vCPU-hours."]}}